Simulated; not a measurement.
{"formula": "CuC10N4H4S4Cl2", "space_group": "P-1", "property": "electronic permittivity and Born charges", "method": {"name": "HSE06 perturbation theory, with the ions held, on the structure from r²SCAN+rVV10, in its magnetic order", "program": "dft", "known_error": "In our tests of HSE06 on 15 magnetic insulators, beside four in which it gave no value or didn't finish, the electronic permittivity was typically 6% from the measured one, and no crystal's mean error was much over 10%, except in two compounds of Eu, whose values were 20 and 51% too high, but no tested crystal was molecular or hydrogen-bonded or was made of layers or chains."}, "notes": ["The indices and the reflectance, at normal incidence, hold well below the gap and above the vibrations, and the polarisability is by Clausius and Mossotti's relation. A single permittivity is a mean over directions, and the single index and the reflectance follow from the mean electronic permittivity. The principal indices are listed lowest first, and the birefringence is their spread.", "Tensors have x along a and y in the plane of a and b, and a Born tensor is that of the atom at its site's listed position, with a row for each direction of the field. An element's sites are numbered in the structure's order.", "The structure's stability wasn't tested in HSE06.", "The remaining notes are on the crystal's structure and ground state.", "r²SCAN binds monovalent Cu in halides too weakly against divalent Cu and the metal, by 0.3 to 0.5 eV for each Cu atom in our tests against measurement. So it makes the real CuCl, CuBr and CuI unstable, and halides with less Cu too stable.", "Without a U, the gap in r²SCAN+rVV10 of a compound with moments on an open d shell can be several times too narrow.", "r²SCAN+rVV10 can choose the wrong magnetic order, or give one to a crystal that really has none."], "caution": "Some of these results are doubtful; see the notes after them.", "values": {"electronic_permittivity": 4.02, "refractive_index": 2.01, "principal_refractive_indices": [1.662, 1.934, 2.359], "birefringence": 0.697, "reflectance_below_the_gap": 0.112, "electronic_polarisability_Å3_per_formula_unit": 39.9, "electronic_permittivity_tensor": [[3.12, -0.72, 0.52], [-0.72, 4.29, -0.77], [0.52, -0.77, 4.66]], "born_charges_e": [{"site": "Cu", "mean": 1.89, "tensor": [[1.84, 0.28, 0.2], [0.24, 1.06, -0.24], [-0.31, 0.61, 2.76]]}, {"site": "C1", "mean": -0.19, "tensor": [[-0.14, 0.46, 0.26], [0.32, -0.8, -0.55], [-0.41, 1.09, 0.36]]}, {"site": "C2", "mean": -0.08, "tensor": [[0.03, -0.16, -0.59], [-0.11, 0.45, 1.16], [0.15, -0.38, -0.72]]}, {"site": "C3", "mean": 0.45, "tensor": [[0.35, -0.61, -0.16], [-0.41, 1.34, 0.15], [0.43, -1.45, -0.33]]}, {"site": "C4", "mean": 0.43, "tensor": [[0.24, 0.16, 0.62], [-0.13, -0.35, -1.15], [0.25, 0.14, 1.4]]}, {"site": "C5", "mean": 0.18, "tensor": [[0.03, -0.31, 0.22], [-0.29, 0.31, -0.29], [0.25, -0.35, 0.19]]}, {"site": "N1", "mean": -0.35, "tensor": [[-0.43, 0.13, 0.32], [0.16, -0.51, -0.71], [-0.11, 0.04, -0.11]]}, {"site": "N2", "mean": -0.34, "tensor": [[-0.18, -0.16, -0.17], [-0.1, 0.04, 0.09], [0.21, -0.69, -0.87]]}, {"site": "H1", "mean": 0.2, "tensor": [[0.22, 0.05, 0.07], [0.04, 0.16, 0.01], [-0.02, 0.06, 0.23]]}, {"site": "H2", "mean": 0.17, "tensor": [[0.12, 0.01, -0.01], [0.02, 0.24, -0.06], [0.02, -0.06, 0.16]]}, {"site": "S1", "mean": -0.13, "tensor": [[0.11, 0.4, -0.12], [0.36, -0.64, 0.42], [-0.24, 0.77, 0.15]]}, {"site": "S2", "mean": -0.14, "tensor": [[0.05, 0.06, -0.43], [0.13, 0.11, 0.8], [-0.36, 0.45, -0.56]]}, {"site": "Cl", "mean": -1.16, "tensor": [[-1.32, -0.16, -0.11], [-0.12, -0.87, 0.27], [0, 0.08, -1.28]]}]}, "structure": {"cell": {"a": 3.807, "b": 7.917, "c": 11.31, "alpha": 99.29, "beta": 97.78, "gamma": 91.88}, "sites": [["Cu", "1a", 0, 0, 0], ["C", "2i", 0.0601, 0.6605, 0.8576], ["C", "2i", 0.0787, 0.5326, 0.7607], ["C", "2i", 0.1336, 0.1565, 0.2717], ["C", "2i", 0.134, 0.2943, 0.3696], ["C", "2i", 0.4076, 0.0471, 0.4629], ["N", "2i", 0.0192, 0.4448, 0.3539], ["N", "2i", 0.0389, 0.1811, 0.1582], ["H", "2i", 0.1278, 0.6405, 0.9499], ["H", "2i", 0.1708, 0.4082, 0.7751], ["S", "2i", 0.2534, 0.9613, 0.3112], ["S", "2i", 0.2956, 0.2557, 0.5138], ["Cl", "2i", 0.3448, 0.1716, 0.9205]], "relaxed_in": "r²SCAN+rVV10", "starting_structure": "a measured one from the Crystallography Open Database"}, "ground_state": {"method": "r²SCAN+rVV10", "program": "dft", "energy_above_hull_meV_per_atom": 293, "magnetic_order": "antiferromagnetic"}, "notes_on_the_results": {"notes": ["Where the gap without exact exchange is narrow or closed, as it is here, HSE06's electronic permittivity can be far off."]}, "run_times": {"this_property": ["HSE06 single point (50 atoms, 18 k-points, spin-polarised): 52 s on 16 vCPUs (AMD EPYC).", "HSE06 DFPT permittivity and Born charges with their ground state (50 atoms, 18 k-points, further k-points of its own for the field's response, spin-polarised): 20 min on 32 vCPUs (Intel Xeon).", "Together these used 11 vCPU-hours."]}}